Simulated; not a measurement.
{"property": "capture of carriers at a defect's level", "host": "wurtzite GaN", "formula": "GaN", "space_group": "P6_3mc", "defect": "a vacancy of Ga", "symbol": "v_Ga", "level": "(-2/-3)", "series": ["Capture at the levels of v_Ga in wurtzite GaN", "Capture at the (-2/-3) level of v_Ga in wurtzite GaN, alone and with a neighbouring defect", "Capture at the (-2/-3) level of defects on a site of Ga in wurtzite GaN", "Capture at the (-2/-3) level of a vacancy on a cation's site, in several hosts"], "method": "Every value is calculated by DFT, and not measured, in our plane-wave PAW DFT code. Each is under its method's name: the screened hybrid HSE06; DD-r²SCAN, which is r²SCAN with a share of 1/ε∞ = 0.184 of unscreened exact exchange; the middle-range hybrid HISS; or plain r²SCAN, whose gap is too narrow. The cell has 156 sites, on r²SCAN's lattice, with one mean-value k-point and smooth cutoffs centred on 480 eV (HSE06 and HISS) and 510 eV (DD-r²SCAN and r²SCAN). Each charge's start came from a search of many sites, shapes and spins in r²SCAN and HSE06, on an earlier build. HSE06 relaxed those starts. To find two states that a downhill path joins, one charge's structure is then given the other charge and relaxed. Each method relaxed both states at those spins, and followed each along the line through the minima, with closed shells kept unpolarised. Lower electronic states were searched for at both minima's structures, and not at the other points. The points take a looser SCF tolerance than the default, which moved a test's energy by under 0.2 meV. Where the carrier leaves its orbital on the defect, the difference of the two curves is extended as a straight line. Levels have Kumagai and Oba's correction (Phys. Rev. B 89, 195205), and count from that method's own band edges. The ions beyond the cell are added, as a second vibration that a point charge displaces, to the relaxation energies, Huang–Rhys factors, light, barriers and cross-sections. Cross-sections follow Alkauskas, Yan and Van de Walle (Phys. Rev. B 90, 075202), on each method's anharmonic curves. All take HSE06's electron–phonon coupling with the bands within 26 meV of the edge, uncorrected for the cell's charge, and a point charge's Sommerfeld factor at HSE06's harmonic mean mass. That analysis is by our own code. There is no spin–orbit coupling, dispersion term, vibrational entropy or narrowing of the gap by vibrations.", "lab_check": {"result": "This kind missed most of the marks that were set before it was compared with measurements. Only its levels passed. The figures are HSE06's, mostly for Si, Ge and GaN, and no gate oxide or silicon nitride was checked.", "levels": "Passed in HSE06 and DD-r²SCAN, and missed in the other two. 55 of 57 were found, and missed by 0.13 eV on average (10% of the gap), and by up to 0.67. DD-r²SCAN's missed by 0.13, HISS's by 0.18 and r²SCAN's by 0.28. Differences within a host missed by 0.14 eV, which is 90% of their mean size, though those over 0.2 eV had the right sign in 93% of pairs. The only three in oxides (Ga₂O₃ and ZnO) were all about 0.4 eV too shallow (34 to 71% of their depth). HSE06's gaps of GaN and AlN are 8% too narrow, and the other hybrids' 5 to 16% too wide. Oxides' gaps may be further off.", "relaxation_energies": "Missed. 20 were too large by 0.17 eV on average (53% of the measured mean), as an offset and not a factor, and the other hybrids' were larger still. In GaN about 0.07 eV of that comes from how the measured ones are defined. Changes within a host were good to 28%, and those over 0.1 eV had the right sign in 96% of pairs. Ten phonon energies were 37% too low, largely as they leave out the ions beyond the cell.", "light": "Missed. All 16 energies were too low, by 0.45 eV on average (17%; DD-r²SCAN's missed by 12% and HISS's by 11%) and by up to 1.3 in ZnO, though changes over 0.2 eV within a host all had the right sign. Ten widths in GaN were within 11% on average, but their order was unreliable.", "cross_sections": "Missed badly. 30 of 44 got a value. The 16 that release under three times their relaxation energy were off by a median factor of 10, and by up to 10⁵. The other 14 were off by a median factor of about 6,000, and by up to 10¹⁰ or more, nearly all too low, as were all 7 at attractive centres.", "barriers": "Missed. The cross-sections' own had a value for only 11, which missed by 0.02 eV on average, or as much as their size. Of the 16 classical barriers on the curves, 8 were under 0.1 eV, and the rest were 0.12 to 2.3 eV. So a high barrier or a small cross-section here doesn't show that the real capture is slow."}, "known_error": "A random sample, of 69 levels of 25 defects, was repeated in HSE06 in a cell about twice as large, at one k-point. In gaps over 2 eV the levels moved by 0.3% of the gap on average, the relaxation energies by 1.5% of their mean and the barriers by 5% of theirs. In narrower gaps those were 1.3%, 7% and 27%, the last mostly in a few cases. Cross-sections typically moved under twofold, but at worst by over 10⁵ (in Ge). By the later, fuller set of those repeats, about one in nine distances between the minima, and one in seven Huang–Rhys factors, moved by 10% or more. Searching 26 crossings in all coordinates changed their barriers by about 20% of their mean, and lowered 5 by over 0.1 eV. In a small cell, VASP's HSE06 repeated 172 sums of the two relaxation energies to 0.3% of their mean in the wider gaps, and to 0.5% in the narrower. In one more it ended in another electronic state, and was 55% higher. A barrier that rests on an extended curve is rough. Searching 61 defects again, with three times the random moves, found a lower state at 7 of their 183 stable charges (4%).", "definitions": "Q is the mass-weighted distance along the straight line from the higher charge's minimum (x = 0) to the lower's (x = 1). A charge's relaxation energy is its energy at the other's structure above its own minimum. Its phonon energy is from the cell's curvature along Q about that minimum, and its Huang–Rhys factor counts the phonons in its relaxation. A barrier on the curves is the least classical energy at which the two states meet, with the carrier at its band's edge. Tunnelling or a crossing off the line can make a real activation energy far lower, and a repulsive centre's field adds to it. Marcus's is (released − λ)²/4λ, for the mean relaxation energy λ, where the two are within twofold. A capture is inverted if it releases more than the final charge's relaxation energy. Light's energies are vertical ones, between the level and that band's edge. They're given where they lie in the gap and both charges keep the carrier on the defect, and don't show that it glows. A width is at half height, for a Gaussian. It takes one vibration along the line for all those in the cell, and so is narrower than they would give wherever soft and stiff ones both take part. A cross-section is for direct capture by many phonons alone, into one final structure, and is the coefficient over √(3kT/m), with the density-of-states mass. It leaves out capture through excited or hydrogen-like states, other vibrations, Auger capture and light, so a real one can be far larger. The carrier is taken to be in its band, though many oxides trap holes by themselves. A host's atom between the sites, with an empty site beside it, has sometimes just swung aside by about 1 Å, with its bonds whole. A small v is a vacancy.", "band_gap_eV": {"HSE06": 3.21, "DD-r²SCAN": 3.69, "HISS": 4.06, "r²SCAN": 2.36}, "level_above_valence_band_eV": {"HSE06": 2.21, "DD-r²SCAN": 2.5, "HISS": 2.64, "r²SCAN": 1.73}, "distance_between_the_minima_u½Å": {"HSE06": 1.63, "DD-r²SCAN": 1.65, "HISS": 1.69, "r²SCAN": 1.38}, "longest_move_of_an_atom_Å": {"HSE06": 0.1, "DD-r²SCAN": 0.1, "HISS": 0.11, "r²SCAN": 0.08}, "part_of_each_relaxation_energy_from_ions_beyond_the_cell_eV": 0.14, "states": [{"charge": -2, "net_spin_μB": 1, "structure_in_HSE06": "A 4-fold site of Ga is empty.", "relaxation_energy_eV": {"HSE06": 0.55, "DD-r²SCAN": 0.6, "HISS": 0.7, "r²SCAN": 0.31}, "phonon_energy_meV": {"HSE06": 37, "DD-r²SCAN": 38, "HISS": 40, "r²SCAN": 33}, "Huang_Rhys_factor": {"HSE06": 13.0, "DD-r²SCAN": 14.0, "HISS": 16.0, "r²SCAN": 6.5}}, {"charge": -3, "net_spin_μB": 0, "structure_in_HSE06": "A 4-fold site of Ga is empty.", "relaxation_energy_eV": {"HSE06": 0.65, "DD-r²SCAN": 0.67, "HISS": 0.74, "r²SCAN": 0.5}, "phonon_energy_meV": {"HSE06": 41, "DD-r²SCAN": 42, "HISS": 43, "r²SCAN": 41}, "Huang_Rhys_factor": {"HSE06": 14.0, "DD-r²SCAN": 14.0, "HISS": 15.0, "r²SCAN": 10.0}}], "electron_capture": {"reaction": "v_Ga(-2) + e⁻ → v_Ga(-3)", "centre": "repulsive", "energy_released_eV": {"HSE06": 1.01, "DD-r²SCAN": 1.19, "HISS": 1.41, "r²SCAN": 0.63}, "barrier_on_the_curves_eV": {"HSE06": 0.05, "DD-r²SCAN": 0.09, "r²SCAN": 0.01}, "Marcus's_barrier_eV": {"HSE06": 0.07, "DD-r²SCAN": 0.12, "HISS": 0.17, "r²SCAN": 0.03}, "emitted_light_eV": {"HSE06": 0.36, "DD-r²SCAN": 0.51, "HISS": 0.67, "r²SCAN": 0.13}, "its_width_at_0_K_eV": {"HISS": 0.46}, "absorbed_light_that_frees_the_carrier_eV": {"HSE06": 1.56, "DD-r²SCAN": 1.79, "HISS": 2.11, "r²SCAN": 0.94}, "doubts_on_the_cross_section": "The coupling is that of one of several orbitals of nearly the same energy, so the carrier's own may differ.", "direct_multiphonon_cross_section_at_300_K_cm²": {"HSE06": 2.3e-20, "DD-r²SCAN": 8.1e-21, "HISS": 2.4e-21, "r²SCAN": 4.3e-20}, "its_range_among_the_hybrids_in_decades": 1.0, "in_HSE06": {"coupling_eV_per_u½Å": 0.0033, "coupling_taken_at": "v_Ga(-3)", "Sommerfeld_factor_at_300_K": 0.0017, "coefficient_at_300_K_cm³_per_s": 5.9e-13, "cross_section_cm²": {"150 K": 2.5e-21, "450 K": 6.6e-20}, "its_activation_energy_near_300_K_eV": 0.07}}, "hole_capture": {"reaction": "v_Ga(-3) + h⁺ → v_Ga(-2)", "centre": "attractive", "energy_released_eV": {"HSE06": 2.21, "DD-r²SCAN": 2.5, "HISS": 2.64, "r²SCAN": 1.73}, "barrier_rests_on_an_extended_curve_in": "HSE06, DD-r²SCAN and HISS", "barrier_on_the_curves_eV": {"r²SCAN": "not found, as too few points count"}, "Marcus's_barrier_eV": {"HSE06": 1.08, "DD-r²SCAN": 1.36, "HISS": 1.29, "r²SCAN": 1.09}, "emitted_light_eV": {"HSE06": 1.65, "DD-r²SCAN": 1.9, "HISS": 1.95, "r²SCAN": 1.42}, "its_width_at_0_K_eV": {"HSE06": 0.36, "DD-r²SCAN": 0.39, "HISS": 0.44, "r²SCAN": 0.29}, "absorbed_light_that_frees_the_carrier_eV": {"HSE06": 2.85, "DD-r²SCAN": 3.18, "HISS": 3.39, "r²SCAN": 2.23}, "doubts_on_the_cross_section": "In HSE06 the capture releases over three times its relaxation energy, where one vibration gives far too little, and other routes usually take over. An attractive centre often captures much faster through its hydrogen-like states.", "direct_multiphonon_cross_section_at_300_K_cm²": {"HSE06": "under 1e-24", "DD-r²SCAN": "under 1e-24", "HISS": "under 1e-24"}, "in_HSE06": {"coupling_eV_per_u½Å": 0.0053, "coupling_taken_at": "v_Ga(-2)", "Sommerfeld_factor_at_300_K": 35.0}}, "agreement_between_methods": {"the_level_lies": {"in the gap's upper half": "HSE06, DD-r²SCAN, HISS and r²SCAN"}, "the_lower_barrier_on_the_curves_is": {"the electron's": "HSE06, DD-r²SCAN and HISS"}, "the_electron's_capture_is": {"inverted": "HSE06, DD-r²SCAN, HISS and r²SCAN"}, "the_hole's_capture_is": {"inverted": "HSE06, DD-r²SCAN, HISS and r²SCAN"}, "range_of_λ_among_the_hybrids_as_percent_of_its_mean": 18}, "atoms_in_HSE06": {"orbital_that_takes_the_carrier": "By Löwdin's projections at x = 0.5 and one k-point, which can make like atoms differ, it has 69% on N4 (mostly p), and 4% on the half of the atoms that is furthest from the defect.", "bonds_and_near_distances_that_change_most_Å_from_-2_to_-3": ["Ga1–N4 1.930 → 1.847", "N4–Ga3 1.920 → 1.840", "Ga2–N4 1.920 → 1.840", "N3–N1 3.464 → 3.530", "N2–N3 3.468 → 3.533", "N2–N1 3.473 → 3.526", "Ga1–N5 1.916 → 1.957", "Ga3–N7 1.963 → 1.997", "Ga3–N6 1.928 → 1.962"], "shortest_distances_between_a_vacancy's_neighbours_Å": ["N–N 3.46 → 3.53 (3.18 in the perfect crystal)", "N–N 3.47 → 3.53 (3.18 in the perfect crystal)", "N–N 3.47 → 3.53 (3.18 in the perfect crystal)", "N–N 3.53 → 3.52 (3.18 in the perfect crystal)", "N–N 3.53 → 3.53 (3.18 in the perfect crystal)", "N–N 3.54 → 3.53 (3.18 in the perfect crystal)"], "columns": "atom | place at x = 0, in Å from the defect's middle | move to x = 1, in Å | moments at x = 0 and 1, in μB | Bader charges likewise", "nearest_atoms": ["N1 | -0.01 1.99 -0.69 | 0.02 0.04 -0.01 | 0.02 0.00 | -1.66 -1.66", "N2 | 1.72 -1.01 -0.69 | 0.04 -0.01 -0.01 | 0.02 0.00 | -1.66 -1.67", "N3 | -0.02 -0.01 2.13 | 0.01 0.01 0.05 | 0.02 0.00 | -1.66 -1.67", "N4 | -1.82 -1.04 -0.73 | 0.05 0.03 0.03 | 0.75 0.00 | -1.22 -1.66", "Ga1 | -1.57 -0.90 -2.64 | -0.02 -0.01 0.10 | 0.03 0.00 | 1.69 1.68", "Ga2 | -1.56 -2.79 0.03 | -0.02 0.08 -0.04 | 0.03 0.00 | 1.69 1.69", "Ga3 | -3.20 0.04 0.03 | 0.06 -0.06 -0.04 | 0.03 0.00 | 1.69 1.68", "N5 | 0.01 0.01 -3.24 | -0.01 -0.01 0.00 | 0.01 0.00 | -1.68 -1.68", "N6 | -3.19 1.85 -0.64 | 0.00 -0.01 0.00 | 0.00 0.00 | -1.69 -1.70", "N7 | -4.78 -0.91 -0.64 | -0.04 0.00 0.00 | 0.03 0.00 | -1.69 -1.70"]}, "curves_in_HSE06": {"columns": "x | Q in u½Å | the cell's energy in eV above its own minimum, of v_Ga(-2) | of v_Ga(-3). Brackets mark a point that the curve leaves out, as one charge's electrons are changing their state there or before it, and a dash one that wasn't obtained.", "points": ["-2.53 | -4.12 | 2.586 | 5.374", "-1.83 | -2.98 | 1.390 | 3.620", "-1.19 | -1.93 | 0.594 | 2.245", "-0.57 | -0.93 | 0.140 | 1.204", "0.00 | 0.00 | 0.000 | 0.503", "0.25 | 0.41 | 0.027 | 0.287", "0.50 | 0.81 | 0.107 | 0.129", "0.75 | 1.22 | 0.236 | 0.033", "1.00 | 1.63 | 0.409 | 0.000", "1.52 | 2.47 | (0.611) | 0.146", "2.04 | 3.33 | – | 0.610", "2.57 | 4.18 | – | 1.410", "3.10 | 5.06 | – | 2.610"]}, "host_crystal": {"primitive_cell_Å": ["3.1839 0.0000 0.0000", "-1.5920 2.7574 0.0000", "0.0000 0.0000 5.1846"], "supercell_matrix": [[3, -1, 1], [-2, -3, 2], [1, -2, -2]], "nearest_image_Å": 12.6, "means_over_directions_in_r²SCAN": {"optical_permittivity": 5.43, "static_permittivity": 9.95, "mean_longitudinal_optical_phonon_meV": 91}, "masses_of_one_band_and_valley_in_HSE06": {"electron": {"density_of_states": 0.2, "harmonic_mean": 0.2}, "hole": {"density_of_states": 1.4, "harmonic_mean": 0.51}}}, "run_times": ["HSE06 relaxation and search for lower electronic states in our DFT code, 2 runs (155 atoms): 20 to 24 s each on one H100.", "HSE06 relaxation and search for lower electronic states in our DFT code (155 atoms): 26 s on one H200.", "HSE06 in our DFT code: both charges' relaxations, the points of both curves, and the searches for lower electronic states (155 atoms): 174 s on one H200.", "HSE06 relaxation of the perfect supercell, and band edges in the primitive cell, in our DFT code (156 atoms): 19 s on one H200.", "HSE06 electron–phonon couplings with the band edges in our DFT code (155 atoms): 102 s on one H200.", "DD-r²SCAN in our DFT code: both charges' relaxations, the points of both curves, and the searches for lower electronic states (155 atoms): 188 s on one H200.", "DD-r²SCAN relaxation of the perfect supercell, and band edges in the primitive cell, in our DFT code (156 atoms): 17 s on one H200.", "HISS in our DFT code: both charges' relaxations, the points of both curves, and the searches for lower electronic states (155 atoms): 208 s on one H200.", "HISS relaxation of the perfect supercell, and band edges in the primitive cell, in our DFT code (156 atoms): 28 s on one H200.", "r²SCAN in our DFT code: both charges' relaxations, the points of both curves, and the searches for lower electronic states (155 atoms): 531 s on 32 vCPUs (AMD EPYC).", "r²SCAN relaxation of the perfect supercell, and band edges in the primitive cell, in our DFT code (156 atoms): 12 s on one H200."]}